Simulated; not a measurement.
{"material": "Ti on AlGaN₂(000-1)", "family": "contacts to nitride semiconductors", "design": {"semiconductor": "AlGaN2", "face": "(000-1)", "contact": "Ti"}, "name": "Ti on AlGaN₂(000-1)", "semiconductor": "AlGaN2", "semiconductor_face": "(000-1)", "contact": "Ti", "contact_structure": "hcp", "contact_space_group": "P6_3/mmc", "spin": "none, so any magnetic order is left out", "terminating_element": null, "segregated_element": null, "method": "Periodic cells of alternating semiconductor and contact, each with two interfaces and its own orientation of the contact, which takes the strain. The learned potential PET-MAD chose each cell's endings and arrangement. Our DFT code then relaxed all but the semiconductor's middle in r²SCAN (PAW, 480 eV). A barrier joins r²SCAN's Fermi level to the bulk's HSE06 band edges through the electrostatic potential in that middle, with spin–orbit coupling in the valence edge. It is the named face's, and the interface energy is the mean of that face's and the opposite one's. The interface energy is against the bulk semiconductor and the strained contact, whose strain energy is the learned potential's, at the chemical potentials given, which are in the middle of any range that is left free, and against the pure element for any added atoms. That with no reservoir has each cell at the potentials that favour it least, of those that the two crystals allow with the difference between the two mixed elements held as given. A relaxation has settled once its forces are under 0.12 eV/Å and the next step promises under 0.03 eV, or once they are under 0.35 eV/Å and two steps have gained under 0.03 eV.", "check_against_measurements": {"summary": "This method failed its comparison with measurements on such contacts. Against published electron barriers of 13 contacts on GaN and AlN, it was 1.16 eV off (root mean square), though studies of n-type and p-type layers differ by more than that among themselves. Within one study, the difference between two contacts was 1.00 eV off, which is worse than the 0.42 eV of predicting none. AlGaN₂, BN, most compounds and interface energies are unchecked. That comparison came before the search was made to favour stoichiometric faces, and a rerun of most of its cases was still worse than predicting none. The calculated gaps of GaN and AlN are 3.15 and 5.61 eV, against a measured 3.43 (Liu et al., MRS Proceedings) and 6.02 (Physical Review B 82, 075208, 2010). So these values are this method's, and aren't known to be a real contact's.", "properties": {}}, "notes": ["across this face the ordered alloy is a stack of pure planes, and each face is tried with only three of its four endings, so which parent compound's layer the contact meets, and a surplus of up to a plane, needn't be a preference", "on this polar face the barrier is rough, as the potential's slope in the semiconductor's middle is followed in a straight line to the face", "every interface is clean and at 0 K; the search lets the outer 3 to 4 Å of each crystal mix, which for a reactive metal can take up most or all of the contact, as that may be only 11 Å thick", "the search is short and can miss the lowest arrangement, and the barriers have no image lowering or band bending", "the k-mesh is shifted to leave out the zone's centre, so states at a band's very edge aren't sampled; a negative barrier means that the Fermi level lies in the band, and its size is rough", "VASP supplied the band edges' small steps from the k-mesh to the true extrema, and the spin–orbit shift", "the two mixed elements' chemical potentials differ as the energies of formation of AlN and GaN do, or as nearly as the contact allows", "in choosing the cells, any more or less N than a stoichiometric face has was priced at whichever end of the semiconductor's range of chemical potentials favours it least", "AlGaN₂ is an ordered crystal, which stands for the alloy with equal parts", "the search could add or remove outer atoms, so the element that meets the contact needn't be the one that usually ends this face"], "caution": "Some of these results are doubtful; see the notes after them.", "electron_barrier_eV": 0.52, "hole_barrier_eV": 3.67, "hse06_band_gap_eV": 4.18, "interface_energy_J_per_m2": -2.35, "interface_energy_with_no_reservoir_J_per_m2": -1.51, "values_are": "means over the cells", "cells_without_a_result": 0, "barrier_standard_error_eV": 0.19, "barrier_standard_error_is": "from these cells' scatter", "chemical_potentials_against_the_elements_eV": {"Al": -2.6, "Ga": -0.65, "N": -0.65, "Ti": 0.0}, "cells": [{"contact_face": "(10-11)", "contact_strains_percent": [0.3, -3.7], "area_angstrom2": 60.0, "formula": "Al28Ga28N66Ti49", "electron_barrier_eV": 0.59, "hole_barrier_eV": 3.59, "interface_energy_J_per_m2": -2.39, "rough_electron_barrier_at_the_opposite_face_eV": 2.21, "k_mesh": [6, 2, 1], "largest_force_eV_per_angstrom": 0.1, "relaxation_settled": true, "thickest_mixed_layer_angstrom": 1.5, "contact_atoms": 49, "contact_atoms_over_3.6_angstrom_from_the_semiconductors": 20, "structure_from_the_learned_potential": {"lattice_angstrom": [[4.718, 2.724, 0.0], [-7.864, 8.172, 0.0], [1.829, -3.104, 35.299]], "species": ["Ti", "Ti", "Ti", "Ti", "Ti", "Ti", "Ti", "Ti", "Ti", "N", "Ti", "N", "Ti", "Ti", "N", "Ti", "N", "Ti", "Ti", "N", "Ti", "N", "N", "N", "Ti", "Ga", "Ga", "N", "Ga", "N", "N", "N", "Ga", "N", "N", "N", "Ga", "Ga", "Ga", "Al", "Al", "Al", "Al", "Al", "Al", "Al", "N", "N", "N", "N", "N", "N", "N", "Ga", "Ga", "Ga", "Ga", "Ga", "Ga", "Ga", "N", "N", "N", "N", "N", "N", "N", "Al", "Al", "Al", "Al", "Al", "Al", "Al", "N", "N", "N", "N", "N", "N", "N", "Ga", "Ga", "Ga", "Ga", "Ga", "Ga", "Ga", "N", "N", "N", "N", "N", "N", "N", "Al", "Al", "Al", "Al", "Al", "Al", "Al", "N", "N", "N", "N", "N", "N", "N", "Ga", "Ga", "Ga", "Ga", "Ga", "Ga", "Ga", "N", "N", "N", "N", "N", "N", "N", "Al", "Al", "Al", "Al", "Al", "Al", "Al", "N", "N", "N", "N", "N", "N", "N", "Ti", "Ti", "Ti", "Ti", "Ti", "Ti", "Ti", "Ti", "N", "N", "Ti", "Ti", "Ti", "Ti", "Ti", "Ti", "Ti", "Ti", "Ti", "Ti", "Ti", "Ti", "Ti", "Ti", "Ti", "Ti", "Ti", "Ti", "Ti", "Ti", "Ti", "Ti", "Ti", "Ti"], "cartesian_positions_angstrom": [[1.762, 3.188, -14.35], [-3.199, 9.616, -14.23], [-2.279, 7.166, -13.495], [-0.52, 4.774, -13.646], [-0.247, 1.401, -13.562], [-5.267, 6.757, -13.364], [-3.869, 4.772, -13.006], [-2.525, 2.76, -13.126], [2.438, 1.077, -12.661], [0.561, 1.298, -11.715], [1.278, 3.231, -11.397], [-2.556, 2.382, -11.178], [-3.372, 6.85, -10.891], [-2.817, 10.177, -11.438], [-3.888, 4.899, -10.989], [0.4, 5.756, -10.428], [-5.39, 7.47, -11.405], [-1.939, 4.362, -10.745], [-1.025, 8.253, -10.511], [3.047, 2.36, -10.987], [-0.925, 1.667, -10.479], [-1.531, 6.286, -10.017], [-0.166, 3.608, -9.993], [-3.003, 8.722, -9.943], [-4.974, 8.875, -10.0], [-1.578, 6.334, -7.962], [-0.013, 3.615, -7.962], [-1.561, 2.726, -7.238], [-3.076, 9.064, -7.894], [1.549, 2.757, -7.261], [-4.728, 8.202, -7.348], [-3.142, 5.456, -7.298], [-3.1, 3.627, -7.993], [0.001, 5.44, -7.329], [-1.533, 8.144, -7.294], [-3.172, 10.84, -7.206], [-4.692, 6.369, -8.028], [3.154, 3.622, -7.959], [1.43, 0.944, -7.931], [-4.723, 8.179, -5.401], [-3.144, 5.45, -5.39], [-1.556, 8.162, -5.374], [-1.569, 2.728, -5.357], [0.005, 5.446, -5.394], [-0.005, -0.013, -5.332], [1.568, 2.734, -5.361], [-6.289, 9.081, -4.817], [-4.716, 6.365, -4.83], [-3.142, 9.059, -4.818], [-3.152, 3.636, -4.821], [-1.568, 6.349, -4.826], [3.143, 3.631, -4.799], [-0.002, 3.641, -4.807], [-6.291, 9.08, -2.846], [-4.718, 6.356, -2.846], [-3.145, 9.08, -2.846], [-3.145, 3.632, -2.846], [-1.573, 6.356, -2.846], [3.145, 3.632, -2.846], [0.0, 3.632, -2.846], [-4.718, 8.172, -2.178], [-3.145, 5.448, -2.178], [-1.573, 8.172, -2.178], [-1.573, 2.724, -2.178], [0.0, 5.448, -2.178], [0.0, 0.0, -2.178], [1.573, 2.724, -2.178], [-4.718, 8.172, -0.286], [-3.145, 5.448, -0.286], [-1.573, 8.172, -0.286], [-1.573, 2.724, -0.286], [0.0, 5.448, -0.286], [0.0, 0.0, -0.286], [1.573, 2.724, -0.286], [-6.291, 9.08, 0.286], [-4.718, 6.356, 0.286], [-3.145, 9.08, 0.286], [-3.145, 3.632, 0.286], [-1.573, 6.356, 0.286], [3.145, 3.632, 0.286], [0.0, 3.632, 0.286], [-6.291, 9.08, 2.252], [-4.718, 6.356, 2.252], [-3.145, 9.08, 2.252], [-3.145, 3.632, 2.252], [-1.573, 6.356, 2.252], [3.145, 3.632, 2.252], [0.0, 3.632, 2.252], [-4.718, 8.172, 2.919], [-3.145, 5.448, 2.919], [-1.573, 8.172, 2.919], [-1.573, 2.724, 2.919], [0.0, 5.448, 2.919], [0.0, 0.0, 2.919], [1.573, 2.724, 2.919], [-4.719, 8.173, 4.798], [-3.143, 5.445, 4.796], [-1.573, 8.17, 4.792], [-1.57, 2.724, 4.801], [-0.0, 5.448, 4.797], [0.002, 0.004, 4.799], [1.574, 2.727, 4.804], [-6.29, 9.081, 5.399], [-4.718, 6.349, 5.388], [-3.142, 9.08, 5.387], [-3.148, 3.629, 5.401], [-1.573, 6.355, 5.404], [3.147, 3.635, 5.403], [-0.003, 3.639, 5.405], [-4.718, 6.342, 7.317], [-3.14, 9.085, 7.318], [-3.144, 3.626, 7.336], [-1.574, 6.358, 7.343], [-0.008, 3.646, 7.346], [1.57, 0.91, 7.344], [3.149, 3.638, 7.35], [-4.7, 8.151, 7.994], [1.558, 2.739, 8.026], [-3.144, 10.882, 8.038], [-3.145, 5.442, 8.034], [-1.574, 8.172, 8.045], [-1.576, 2.739, 8.05], [-0.005, 5.468, 8.076], [-4.704, 8.137, 9.834], [-3.184, 5.416, 9.875], [1.604, 2.73, 9.883], [-1.606, 8.202, 9.896], [0.022, 0.015, 9.909], [-1.582, 2.726, 9.914], [0.009, 5.487, 9.932], [-6.224, 9.064, 10.413], [3.16, 3.648, 10.457], [-3.169, 9.062, 10.586], [-4.717, 6.306, 10.581], [-0.04, 3.676, 10.603], [-1.658, 6.385, 10.634], [-3.122, 3.645, 10.622], [-1.563, 4.823, 12.212], [-3.391, 6.991, 12.286], [-5.634, 9.034, 12.411], [-0.577, 7.727, 12.43], [0.287, 2.727, 12.458], [3.065, 3.47, 12.484], [-2.873, 9.623, 12.632], [1.232, 5.598, 12.629], [0.29, 0.708, 12.772], [-0.126, 4.355, 13.557], [-3.38, 5.075, 14.418], [-1.487, 3.099, 14.568], [-5.291, 6.989, 14.589], [0.364, 0.942, 14.767], [-0.607, 5.906, 14.801], [-2.622, 7.855, 14.938], [1.345, 3.725, 14.896], [-4.737, 9.748, 15.042], [1.444, 5.788, 16.899], [-0.506, 7.999, 16.899], [-2.519, 9.994, 16.821], [3.294, 3.767, 17.088], [-0.545, 3.794, 17.15], [-2.469, 5.854, 17.025], [-4.546, 8.049, 17.327], [1.294, 1.852, 17.323], [-0.322, 5.989, 18.852], [-2.338, 7.892, 19.004], [-4.577, 10.258, 19.387], [1.34, 4.006, 19.667], [-2.283, 4.188, 19.419], [-4.422, 5.911, 19.714], [-6.498, 8.014, 19.414], [-0.617, 2.077, 19.629]]}, "structure_relaxed_in_r2scan": {"lattice_angstrom": [[4.718, 2.724, 0.0], [-7.864, 8.172, 0.0], [1.936, -3.236, 35.193]], "species": ["Ti", "Ti", "Ti", "Ti", "Ti", "Ti", "Ti", "Ti", "Ti", "N", "Ti", "N", "Ti", "Ti", "N", "Ti", "N", "Ti", "Ti", "N", "Ti", "N", "N", "N", "Ti", "Ga", "Ga", "N", "Ga", "N", "N", "N", "Ga", "N", "N", "N", "Ga", "Ga", "Ga", "Al", "Al", "Al", "Al", "Al", "Al", "Al", "N", "N", "N", "N", "N", "N", "N", "Ga", "Ga", "Ga", "Ga", "Ga", "Ga", "Ga", "N", "N", "N", "N", "N", "N", "N", "Al", "Al", "Al", "Al", "Al", "Al", "Al", "N", "N", "N", "N", "N", "N", "N", "Ga", "Ga", "Ga", "Ga", "Ga", "Ga", "Ga", "N", "N", "N", "N", "N", "N", "N", "Al", "Al", "Al", "Al", "Al", "Al", "Al", "N", "N", "N", "N", "N", "N", "N", "Ga", "Ga", "Ga", "Ga", "Ga", "Ga", "Ga", "N", "N", "N", "N", "N", "N", "N", "Al", "Al", "Al", "Al", "Al", "Al", "Al", "N", "N", "N", "N", "N", "N", "N", "Ti", "Ti", "Ti", "Ti", "Ti", "Ti", "Ti", "Ti", "N", "N", "Ti", "Ti", "Ti", "Ti", "Ti", "Ti", "Ti", "Ti", "Ti", "Ti", "Ti", "Ti", "Ti", "Ti", "Ti", "Ti", "Ti", "Ti", "Ti", "Ti", "Ti", "Ti", "Ti", "Ti"], "cartesian_positions_angstrom": [[1.676, 3.216, -14.314], [-3.09, 9.627, -14.204], [-2.319, 7.183, -13.476], [-0.531, 4.824, -13.726], [-0.246, 1.408, -13.484], [-5.266, 6.714, -13.324], [-3.855, 4.753, -13.016], [-2.546, 2.751, -13.123], [2.453, 1.113, -12.753], [0.664, 1.283, -11.619], [1.292, 3.231, -11.402], [-2.566, 2.391, -11.156], [-3.417, 6.825, -10.834], [-2.804, 10.191, -11.42], [-3.912, 4.852, -10.986], [0.405, 5.712, -10.342], [-5.374, 7.45, -11.408], [-1.978, 4.341, -10.706], [-1.035, 8.196, -10.58], [3.092, 2.428, -11.055], [-0.919, 1.676, -10.486], [-1.554, 6.271, -9.999], [-0.165, 3.613, -10.003], [-3.046, 8.748, -9.955], [-5.034, 8.941, -10.12], [-1.581, 6.351, -7.941], [-0.005, 3.604, -7.952], [-1.559, 2.736, -7.225], [-3.11, 9.066, -7.92], [1.557, 2.749, -7.257], [-4.726, 8.183, -7.312], [-3.152, 5.463, -7.291], [-3.088, 3.641, -8.003], [0.006, 5.445, -7.324], [-1.546, 8.161, -7.286], [-3.17, 10.843, -7.211], [-4.71, 6.376, -8.067], [3.154, 3.625, -7.987], [1.446, 0.927, -7.967], [-4.724, 8.174, -5.407], [-3.151, 5.452, -5.398], [-1.563, 8.171, -5.387], [-1.57, 2.729, -5.362], [0.006, 5.446, -5.404], [-0.006, -0.011, -5.352], [1.573, 2.73, -5.378], [-6.29, 9.081, -4.8], [-4.719, 6.361, -4.807], [-3.144, 9.064, -4.797], [-3.153, 3.637, -4.804], [-1.568, 6.353, -4.814], [3.145, 3.634, -4.785], [0.004, 3.641, -4.793], [-6.291, 9.08, -2.846], [-4.718, 6.356, -2.846], [-3.145, 9.08, -2.846], [-3.145, 3.632, -2.846], [-1.573, 6.356, -2.846], [3.145, 3.632, -2.846], [0.0, 3.632, -2.846], [-4.718, 8.172, -2.178], [-3.145, 5.448, -2.178], [-1.573, 8.172, -2.178], [-1.573, 2.724, -2.178], [0.0, 5.448, -2.178], [0.0, 0.0, -2.178], [1.573, 2.724, -2.178], [-4.718, 8.172, -0.286], [-3.145, 5.448, -0.286], [-1.573, 8.172, -0.286], [-1.573, 2.724, -0.286], [0.0, 5.448, -0.286], [0.0, 0.0, -0.286], [1.573, 2.724, -0.286], [-6.291, 9.08, 0.286], [-4.718, 6.356, 0.286], [-3.145, 9.08, 0.286], [-3.145, 3.632, 0.286], [-1.573, 6.356, 0.286], [3.145, 3.632, 0.286], [0.0, 3.632, 0.286], [-6.291, 9.08, 2.252], [-4.718, 6.356, 2.252], [-3.145, 9.08, 2.252], [-3.145, 3.632, 2.252], [-1.573, 6.356, 2.252], [3.145, 3.632, 2.252], [0.0, 3.632, 2.252], [-4.718, 8.172, 2.919], [-3.145, 5.448, 2.919], [-1.573, 8.172, 2.919], [-1.573, 2.724, 2.919], [0.0, 5.448, 2.919], [0.0, 0.0, 2.919], [1.573, 2.724, 2.919], [-4.723, 8.177, 4.805], [-3.147, 5.447, 4.804], [-1.575, 8.173, 4.799], [-1.573, 2.728, 4.809], [-0.002, 5.451, 4.805], [-0.002, 0.009, 4.805], [1.571, 2.731, 4.811], [-6.293, 9.087, 5.393], [-4.721, 6.354, 5.379], [-3.145, 9.084, 5.374], [-3.15, 3.633, 5.395], [-1.576, 6.359, 5.392], [3.144, 3.64, 5.396], [-0.004, 3.643, 5.398], [-4.721, 6.346, 7.323], [-3.146, 9.093, 7.315], [-3.148, 3.63, 7.348], [-1.578, 6.361, 7.344], [-0.01, 3.653, 7.358], [1.565, 0.923, 7.353], [3.144, 3.647, 7.357], [-4.705, 8.16, 7.965], [1.56, 2.747, 8.014], [-3.149, 10.89, 8.009], [-3.147, 5.449, 8.01], [-1.584, 8.18, 8.01], [-1.576, 2.743, 8.028], [-0.012, 5.474, 8.053], [-4.711, 8.145, 9.825], [-3.18, 5.421, 9.883], [1.603, 2.749, 9.906], [-1.628, 8.199, 9.883], [0.006, 0.021, 9.904], [-1.586, 2.744, 9.928], [-0.002, 5.502, 9.945], [-6.235, 9.067, 10.378], [3.167, 3.666, 10.444], [-3.178, 9.074, 10.554], [-4.736, 6.307, 10.516], [-0.033, 3.688, 10.558], [-1.663, 6.402, 10.589], [-3.132, 3.653, 10.553], [-1.563, 4.888, 12.258], [-3.648, 7.017, 12.261], [-5.627, 9.099, 12.347], [-0.643, 7.537, 12.364], [0.269, 2.733, 12.408], [3.096, 3.467, 12.478], [-2.709, 9.653, 12.606], [1.238, 5.6, 12.61], [0.295, 0.747, 12.773], [-0.104, 4.35, 13.553], [-3.405, 5.089, 14.327], [-1.484, 3.126, 14.539], [-5.269, 6.949, 14.617], [0.437, 0.97, 14.777], [-0.445, 5.785, 14.959], [-2.482, 7.716, 14.694], [1.41, 3.627, 14.787], [-4.642, 9.62, 14.948], [1.624, 5.665, 16.895], [-0.543, 7.942, 16.87], [-2.461, 9.862, 16.717], [3.386, 3.629, 16.977], [-0.36, 3.652, 17.078], [-2.501, 5.741, 16.922], [-4.454, 7.95, 17.278], [1.38, 1.684, 17.398], [-0.264, 5.883, 18.648], [-2.309, 7.669, 18.985], [-4.486, 10.22, 19.307], [1.4, 3.983, 19.581], [-2.219, 4.185, 19.378], [-4.44, 5.77, 19.596], [-6.427, 7.768, 19.304], [-0.529, 2.036, 19.474]]}}, {"contact_face": "(10-11)", "contact_strains_percent": [0.3, -3.7], "area_angstrom2": 60.0, "formula": "Al28Ga28N65Ti50", "electron_barrier_eV": 0.79, "hole_barrier_eV": 3.39, "interface_energy_J_per_m2": -2.14, "rough_electron_barrier_at_the_opposite_face_eV": 2.12, "k_mesh": [6, 2, 1], "largest_force_eV_per_angstrom": 0.113, "relaxation_settled": true, "thickest_mixed_layer_angstrom": 1.9, "contact_atoms": 50, "contact_atoms_over_3.6_angstrom_from_the_semiconductors": 20, "structure_from_the_learned_potential": {"lattice_angstrom": [[4.718, 2.724, 0.0], [-7.864, 8.172, 0.0], [-0.315, -0.558, 35.399]], "species": ["Ti", "Ti", "Ti", "Ti", "Ti", "Ti", "Ti", "Ti", "Ti", "Ti", "Ti", "N", "N", "Ti", "N", "N", "Ti", "Ti", "Ti", "Ti", "N", "N", "N", "Ti", "Ti", "Ga", "Ga", "N", "N", "N", "N", "N", "Ga", "N", "N", "Ga", "Ga", "Ga", "Ga", "Al", "Al", "Al", "Al", "Al", "Al", "Al", "N", "N", "N", "N", "N", "N", "N", "Ga", "Ga", "Ga", "Ga", "Ga", "Ga", "Ga", "N", "N", "N", "N", "N", "N", "N", "Al", "Al", "Al", "Al", "Al", "Al", "Al", "N", "N", "N", "N", "N", "N", "N", "Ga", "Ga", "Ga", "Ga", "Ga", "Ga", "Ga", "N", "N", "N", "N", "N", "N", "N", "Al", "Al", "Al", "Al", "Al", "Al", "Al", "N", "N", "N", "N", "N", "N", "N", "Ga", "Ga", "Ga", "Ga", "Ga", "Ga", "Ga", "N", "N", "N", "N", "N", "N", "N", "Al", "Al", "Al", "Al", "Al", "Al", "Al", "N", "N", "N", "N", "N", "N", "N", "Ti", "Ti", "Ti", "Ti", "Ti", "Ti", "Ti", "Ti", "N", "N", "Ti", "Ti", "Ti", "Ti", "Ti", "Ti", "Ti", "Ti", "Ti", "Ti", "Ti", "Ti", "Ti", "Ti", "Ti", "Ti", "Ti", "Ti", "Ti", "Ti", "Ti", "Ti", "Ti", "Ti"], "cartesian_positions_angstrom": [[-6.162, 6.789, -14.109], [-4.117, 4.704, -14.032], [-0.34, 0.66, -14.025], [-2.091, 2.652, -13.811], [-4.091, 8.857, -13.567], [1.662, 2.782, -13.524], [-2.068, 6.798, -13.475], [-0.09, 4.785, -13.446], [-4.438, 6.506, -11.982], [-6.44, 8.672, -11.965], [-2.414, 4.424, -11.74], [1.509, 2.483, -11.515], [-4.46, 8.542, -11.531], [-0.404, 2.551, -11.035], [-0.433, 4.527, -11.43], [-2.484, 6.44, -11.424], [-0.512, 6.409, -10.909], [-2.549, 8.446, -10.957], [3.484, 2.386, -11.048], [1.538, 4.478, -10.852], [-6.998, 7.627, -10.44], [-3.331, 3.74, -10.001], [3.258, 4.007, -9.931], [-3.281, 5.717, -9.621], [-5.208, 7.819, -9.745], [3.185, 3.655, -7.999], [-3.089, 3.523, -7.971], [-4.776, 8.181, -7.216], [-3.11, 5.424, -7.41], [1.599, 2.792, -7.277], [0.049, 5.428, -7.289], [-1.496, 2.74, -7.317], [-3.191, 9.004, -8.05], [4.691, 2.679, -7.307], [-1.667, 8.144, -7.166], [0.059, 3.638, -8.175], [-1.4, 6.435, -8.039], [1.518, 0.98, -7.782], [-4.826, 6.325, -7.699], [-4.73, 8.181, -5.329], [-3.114, 5.429, -5.421], [-1.606, 8.154, -5.311], [-1.544, 2.734, -5.404], [0.017, 5.438, -5.392], [-0.02, -0.012, -5.383], [1.575, 2.758, -5.372], [-6.31, 9.089, -4.828], [-4.706, 6.338, -4.843], [-3.163, 9.084, -4.788], [-3.132, 3.631, -4.842], [-1.569, 6.334, -4.817], [3.151, 3.644, -4.82], [0.006, 3.639, -4.806], [-6.291, 9.08, -2.846], [-4.718, 6.356, -2.846], [-3.145, 9.08, -2.846], [-3.145, 3.632, -2.846], [-1.573, 6.356, -2.846], [3.145, 3.632, -2.846], [0.0, 3.632, -2.846], [-4.718, 8.172, -2.178], [-3.145, 5.448, -2.178], [-1.573, 8.172, -2.178], [-1.573, 2.724, -2.178], [0.0, 5.448, -2.178], [0.0, 0.0, -2.178], [1.573, 2.724, -2.178], [-4.718, 8.172, -0.286], [-3.145, 5.448, -0.286], [-1.573, 8.172, -0.286], [-1.573, 2.724, -0.286], [0.0, 5.448, -0.286], [0.0, 0.0, -0.286], [1.573, 2.724, -0.286], [-6.291, 9.08, 0.286], [-4.718, 6.356, 0.286], [-3.145, 9.08, 0.286], [-3.145, 3.632, 0.286], [-1.573, 6.356, 0.286], [3.145, 3.632, 0.286], [0.0, 3.632, 0.286], [-6.291, 9.08, 2.252], [-4.718, 6.356, 2.252], [-3.145, 9.08, 2.252], [-3.145, 3.632, 2.252], [-1.573, 6.356, 2.252], [3.145, 3.632, 2.252], [0.0, 3.632, 2.252], [-4.718, 8.172, 2.919], [-3.145, 5.448, 2.919], [-1.573, 8.172, 2.919], [-1.573, 2.724, 2.919], [0.0, 5.448, 2.919], [0.0, 0.0, 2.919], [1.573, 2.724, 2.919], [-4.716, 8.169, 4.797], [-3.142, 5.444, 4.803], [-1.569, 8.167, 4.793], [-1.575, 2.73, 4.802], [0.001, 5.453, 4.805], [0.003, 0.003, 4.795], [1.572, 2.727, 4.798], [-6.288, 9.081, 5.388], [-4.718, 6.346, 5.395], [-3.137, 9.077, 5.38], [-3.148, 3.634, 5.423], [-1.575, 6.357, 5.419], [3.144, 3.637, 5.385], [-0.003, 3.639, 5.4], [-3.131, 9.076, 7.307], [-0.008, 3.647, 7.34], [3.136, 3.642, 7.319], [-3.15, 3.638, 7.378], [-4.71, 6.336, 7.328], [-6.284, 9.08, 7.326], [-1.577, 6.36, 7.366], [-3.148, 5.463, 8.087], [1.564, 2.729, 8.008], [-1.566, 2.723, 8.047], [-3.155, 10.889, 7.987], [-0.015, 5.455, 8.084], [-4.69, 8.153, 7.975], [-1.572, 8.185, 8.074], [1.558, 2.705, 9.861], [-3.154, 5.463, 9.958], [-0.029, 0.025, 9.826], [-1.546, 2.739, 9.908], [-4.715, 8.145, 9.809], [0.007, 5.452, 9.954], [-1.602, 8.21, 9.93], [-3.116, 3.646, 10.487], [-6.248, 9.007, 10.38], [-1.609, 6.423, 10.662], [-4.731, 6.388, 10.638], [0.025, 3.624, 10.593], [3.129, 3.615, 10.518], [-3.22, 9.112, 10.613], [2.877, 1.548, 12.205], [-6.699, 7.63, 12.208], [-3.234, 3.53, 12.487], [-5.088, 5.432, 12.545], [-1.355, 5.52, 12.611], [-1.095, 1.262, 12.511], [0.699, 3.443, 12.632], [-3.3, 7.531, 12.324], [0.882, 1.45, 12.761], [2.048, 4.672, 13.597], [-1.39, 3.313, 14.618], [0.73, 1.189, 14.698], [-5.165, 7.416, 14.609], [-3.257, 5.481, 14.641], [-3.266, 9.432, 14.601], [0.544, 5.304, 14.911], [-1.352, 7.383, 14.945], [2.596, 3.29, 15.038], [2.533, 1.134, 16.963], [-3.402, 7.294, 16.951], [-1.436, 5.23, 16.957], [0.482, 3.173, 16.905], [-0.237, 0.4, 17.273], [-6.151, 6.589, 17.194], [-4.184, 4.503, 17.247], [-2.264, 2.452, 17.231], [-3.536, 9.163, 19.181], [-1.559, 7.098, 19.185], [0.434, 5.029, 19.255], [2.308, 3.021, 19.193], [-6.259, 8.478, 19.591], [-4.262, 6.421, 19.575], [-2.289, 4.352, 19.59], [-0.421, 2.302, 19.48]]}, "structure_relaxed_in_r2scan": {"lattice_angstrom": [[4.718, 2.724, 0.0], [-7.864, 8.172, 0.0], [-0.243, -0.583, 35.269]], "species": ["Ti", "Ti", "Ti", "Ti", "Ti", "Ti", "Ti", "Ti", "Ti", "Ti", "Ti", "N", "N", "Ti", "N", "N", "Ti", "Ti", "Ti", "Ti", "N", "N", "N", "Ti", "Ti", "Ga", "Ga", "N", "N", "N", "N", "N", "Ga", "N", "N", "Ga", "Ga", "Ga", "Ga", "Al", "Al", "Al", "Al", "Al", "Al", "Al", "N", "N", "N", "N", "N", "N", "N", "Ga", "Ga", "Ga", "Ga", "Ga", "Ga", "Ga", "N", "N", "N", "N", "N", "N", "N", "Al", "Al", "Al", "Al", "Al", "Al", "Al", "N", "N", "N", "N", "N", "N", "N", "Ga", "Ga", "Ga", "Ga", "Ga", "Ga", "Ga", "N", "N", "N", "N", "N", "N", "N", "Al", "Al", "Al", "Al", "Al", "Al", "Al", "N", "N", "N", "N", "N", "N", "N", "Ga", "Ga", "Ga", "Ga", "Ga", "Ga", "Ga", "N", "N", "N", "N", "N", "N", "N", "Al", "Al", "Al", "Al", "Al", "Al", "Al", "N", "N", "N", "N", "N", "N", "N", "Ti", "Ti", "Ti", "Ti", "Ti", "Ti", "Ti", "Ti", "N", "N", "Ti", "Ti", "Ti", "Ti", "Ti", "Ti", "Ti", "Ti", "Ti", "Ti", "Ti", "Ti", "Ti", "Ti", "Ti", "Ti", "Ti", "Ti", "Ti", "Ti", "Ti", "Ti", "Ti", "Ti"], "cartesian_positions_angstrom": [[-6.274, 6.84, -14.021], [-4.176, 4.775, -14.005], [-0.397, 0.683, -14.003], [-2.177, 2.642, -13.796], [-4.16, 8.87, -13.51], [1.667, 2.783, -13.535], [-2.119, 6.871, -13.419], [-0.141, 4.848, -13.457], [-4.498, 6.523, -11.948], [-6.487, 8.732, -11.884], [-2.454, 4.45, -11.792], [1.485, 2.561, -11.507], [-4.487, 8.585, -11.455], [-0.421, 2.593, -10.983], [-0.459, 4.564, -11.427], [-2.509, 6.472, -11.385], [-0.549, 6.427, -10.875], [-2.582, 8.471, -10.924], [3.461, 2.452, -11.096], [1.525, 4.514, -10.854], [-6.91, 7.593, -10.399], [-3.36, 3.753, -9.987], [3.227, 4.017, -9.927], [-3.238, 5.722, -9.629], [-5.148, 7.87, -9.692], [3.179, 3.65, -8.002], [-3.097, 3.523, -7.96], [-4.786, 8.168, -7.235], [-3.106, 5.41, -7.357], [1.597, 2.804, -7.26], [0.05, 5.424, -7.266], [-1.499, 2.738, -7.304], [-3.168, 9.005, -8.067], [4.711, 2.686, -7.319], [-1.65, 8.134, -7.166], [0.054, 3.643, -8.186], [-1.41, 6.41, -8.024], [1.523, 1.022, -7.881], [-4.806, 6.301, -7.724], [-4.735, 8.18, -5.364], [-3.122, 5.433, -5.417], [-1.601, 8.154, -5.322], [-1.544, 2.731, -5.412], [0.018, 5.434, -5.393], [-0.008, -0.01, -5.412], [1.576, 2.751, -5.384], [-6.306, 9.088, -4.804], [-4.71, 6.344, -4.808], [-3.163, 9.083, -4.784], [-3.129, 3.631, -4.814], [-1.568, 6.334, -4.794], [3.157, 3.64, -4.806], [0.007, 3.636, -4.788], [-6.291, 9.08, -2.846], [-4.718, 6.356, -2.846], [-3.145, 9.08, -2.846], [-3.145, 3.632, -2.846], [-1.573, 6.356, -2.846], [3.145, 3.632, -2.846], [0.0, 3.632, -2.846], [-4.718, 8.172, -2.178], [-3.145, 5.448, -2.178], [-1.573, 8.172, -2.178], [-1.573, 2.724, -2.178], [0.0, 5.448, -2.178], [0.0, 0.0, -2.178], [1.573, 2.724, -2.178], [-4.718, 8.172, -0.286], [-3.145, 5.448, -0.286], [-1.573, 8.172, -0.286], [-1.573, 2.724, -0.286], [0.0, 5.448, -0.286], [0.0, 0.0, -0.286], [1.573, 2.724, -0.286], [-6.291, 9.08, 0.286], [-4.718, 6.356, 0.286], [-3.145, 9.08, 0.286], [-3.145, 3.632, 0.286], [-1.573, 6.356, 0.286], [3.145, 3.632, 0.286], [0.0, 3.632, 0.286], [-6.291, 9.08, 2.252], [-4.718, 6.356, 2.252], [-3.145, 9.08, 2.252], [-3.145, 3.632, 2.252], [-1.573, 6.356, 2.252], [3.145, 3.632, 2.252], [0.0, 3.632, 2.252], [-4.718, 8.172, 2.919], [-3.145, 5.448, 2.919], [-1.573, 8.172, 2.919], [-1.573, 2.724, 2.919], [0.0, 5.448, 2.919], [0.0, 0.0, 2.919], [1.573, 2.724, 2.919], [-4.72, 8.166, 4.805], [-3.144, 5.441, 4.814], [-1.572, 8.163, 4.804], [-1.579, 2.73, 4.813], [-0.002, 5.451, 4.815], [-0.002, -0.0, 4.801], [1.567, 2.725, 4.807], [-6.291, 9.076, 5.376], [-4.72, 6.344, 5.386], [-3.142, 9.074, 5.371], [-3.153, 3.633, 5.416], [-1.576, 6.354, 5.412], [3.142, 3.634, 5.372], [-0.005, 3.638, 5.393], [-3.14, 9.07, 7.314], [-0.011, 3.648, 7.355], [3.131, 3.636, 7.32], [-3.161, 3.633, 7.394], [-4.713, 6.331, 7.336], [-6.293, 9.071, 7.33], [-1.576, 6.35, 7.381], [-3.152, 5.46, 8.064], [1.566, 2.717, 7.974], [-1.573, 2.716, 8.007], [-3.162, 10.883, 7.964], [-0.017, 5.45, 8.084], [-4.702, 8.15, 7.958], [-1.579, 8.181, 8.044], [1.55, 2.687, 9.854], [-3.153, 5.464, 9.973], [-0.049, 0.02, 9.832], [-1.553, 2.728, 9.896], [-4.734, 8.137, 9.82], [0.002, 5.438, 10.016], [-1.608, 8.197, 9.926], [-3.099, 3.65, 10.453], [-6.267, 9.003, 10.365], [-1.618, 6.42, 10.629], [-4.745, 6.375, 10.587], [0.022, 3.582, 10.517], [3.11, 3.613, 10.469], [-3.227, 9.104, 10.563], [2.914, 1.562, 12.179], [-6.756, 7.649, 12.186], [-3.245, 3.538, 12.432], [-5.15, 5.474, 12.528], [-1.285, 5.577, 12.643], [-1.033, 1.317, 12.475], [0.693, 3.519, 12.584], [-3.317, 7.519, 12.274], [0.948, 1.488, 12.773], [2.075, 4.705, 13.559], [-1.354, 3.34, 14.569], [0.74, 1.205, 14.699], [-5.167, 7.41, 14.575], [-3.269, 5.506, 14.579], [-3.265, 9.438, 14.548], [0.605, 5.342, 14.915], [-1.325, 7.422, 14.963], [2.648, 3.349, 14.995], [2.564, 1.176, 16.884], [-3.404, 7.308, 16.901], [-1.428, 5.244, 16.874], [0.51, 3.2, 16.855], [-0.19, 0.436, 17.256], [-6.139, 6.648, 17.158], [-4.169, 4.543, 17.199], [-2.232, 2.468, 17.201], [-3.544, 9.15, 19.115], [-1.563, 7.109, 19.098], [0.425, 5.046, 19.128], [2.327, 3.035, 19.093], [-6.231, 8.471, 19.475], [-4.265, 6.429, 19.497], [-2.283, 4.373, 19.504], [-0.381, 2.332, 19.434]]}}, {"contact_face": "(0001)", "contact_strains_percent": [-5.5, -5.5], "area_angstrom2": 60.0, "formula": "Al28Ga28N66Ti52", "electron_barrier_eV": 0.16, "hole_barrier_eV": 4.02, "interface_energy_J_per_m2": -2.51, "rough_electron_barrier_at_the_opposite_face_eV": 1.6, "k_mesh": [4, 4, 1], "largest_force_eV_per_angstrom": 0.088, "relaxation_settled": true, "thickest_mixed_layer_angstrom": 3.0, "contact_atoms": 52, "contact_atoms_over_3.6_angstrom_from_the_semiconductors": 20, "structure_from_the_learned_potential": {"lattice_angstrom": [[6.291, 5.448, 0.0], [-7.864, 2.724, 0.0], [-4.236, 0.99, 36.239]], "species": ["Ti", "Ti", "Ti", "Ti", "Ti", "Ti", "Ti", "Ti", "Ti", "N", "N", "Ti", "Ti", "Ti", "Ti", "Ti", "Ti", "N", "Ti", "N", "N", "N", "Ti", "N", "N", "Ti", "Ti", "Ga", "Ga", "Ga", "N", "N", "N", "Ga", "N", "Ga", "N", "N", "N", "Ga", "Ga", "Al", "Al", "Al", "Al", "Al", "Al", "Al", "N", "N", "N", "N", "N", "N", "N", "Ga", "Ga", "Ga", "Ga", "Ga", "Ga", "Ga", "N", "N", "N", "N", "N", "N", "N", "Al", "Al", "Al", "Al", "Al", "Al", "Al", "N", "N", "N", "N", "N", "N", "N", "Ga", "Ga", "Ga", "Ga", "Ga", "Ga", "Ga", "N", "N", "N", "N", "N", "N", "N", "Al", "Al", "Al", "Al", "Al", "Al", "Al", "N", "N", "N", "N", "N", "N", "N", "Ga", "Ga", "Ga", "Ga", "Ga", "Ga", "Ga", "N", "N", "N", "N", "N", "N", "N", "Al", "Al", "Al", "Al", "Al", "Al", "Al", "N", "N", "N", "N", "N", "N", "N", "Ti", "Ti", "Ti", "Ti", "Ti", "Ti", "N", "N", "Ti", "Ti", "Ti", "Ti", "Ti", "Ti", "Ti", "Ti", "Ti", "Ti", "Ti", "Ti", "Ti", "Ti", "Ti", "Ti", "Ti", "Ti", "Ti", "Ti", "Ti", "Ti", "Ti", "Ti", "Ti", "Ti", "Ti"], "cartesian_positions_angstrom": [[-2.435, 6.451, -15.024], [-0.921, 1.21, -14.868], [-1.536, 4.08, -14.156], [1.155, 2.928, -14.018], [3.202, 5.019, -14.167], [-3.792, 2.288, -13.734], [0.639, 5.547, -13.103], [-3.909, 5.278, -12.878], [-6.371, 3.214, -12.944], [2.238, 3.985, -12.667], [-2.612, 3.567, -12.519], [-1.261, 1.951, -12.324], [-2.164, 7.173, -12.246], [-1.263, 4.515, -11.189], [1.554, 2.813, -11.07], [2.851, 5.338, -11.221], [-3.949, 3.292, -10.98], [-5.942, 3.48, -11.034], [0.408, 6.883, -10.741], [4.705, 5.909, -11.038], [-0.305, 2.833, -10.214], [-1.453, 6.419, -10.104], [0.162, 0.517, -10.087], [2.205, 6.859, -9.897], [2.728, 3.87, -9.815], [-3.402, 5.797, -10.005], [-2.08, 1.941, -9.712], [-3.256, 3.707, -8.079], [1.678, 6.457, -7.981], [2.98, 3.73, -7.85], [-3.164, 5.549, -7.428], [0.123, -0.108, -7.143], [-1.627, 2.724, -7.37], [-1.465, 6.348, -7.98], [0.089, 5.386, -7.456], [-0.019, 3.525, -8.076], [3.131, 5.49, -7.192], [-4.707, 2.769, -7.211], [1.506, 2.717, -7.246], [-6.254, 3.632, -7.933], [-1.456, 0.752, -7.691], [-4.705, 2.738, -5.347], [-3.141, 5.466, -5.424], [-1.585, 2.745, -5.417], [0.017, 5.435, -5.438], [0.043, -0.024, -5.281], [1.554, 2.723, -5.349], [3.129, 5.466, -5.322], [-6.275, 3.645, -4.783], [3.15, 3.632, -4.836], [-3.129, 3.66, -4.84], [-1.559, 6.324, -4.837], [-1.564, 0.919, -4.834], [-0.013, 3.642, -4.843], [1.55, 6.358, -4.816], [-6.291, 3.632, -2.846], [3.145, 3.632, -2.846], [-3.145, 3.632, -2.846], [-1.573, 6.356, -2.846], [-1.573, 0.908, -2.846], [0.0, 3.632, -2.846], [1.573, 6.356, -2.846], [-4.718, 2.724, -2.178], [-3.145, 5.448, -2.178], [-1.573, 2.724, -2.178], [0.0, 5.448, -2.178], [0.0, 0.0, -2.178], [1.573, 2.724, -2.178], [3.145, 5.448, -2.178], [-4.718, 2.724, -0.286], [-3.145, 5.448, -0.286], [-1.573, 2.724, -0.286], [0.0, 5.448, -0.286], [0.0, 0.0, -0.286], [1.573, 2.724, -0.286], [3.145, 5.448, -0.286], [-6.291, 3.632, 0.286], [3.145, 3.632, 0.286], [-3.145, 3.632, 0.286], [-1.573, 6.356, 0.286], [-1.573, 0.908, 0.286], [0.0, 3.632, 0.286], [1.573, 6.356, 0.286], [-6.291, 3.632, 2.252], [3.145, 3.632, 2.252], [-3.145, 3.632, 2.252], [-1.573, 6.356, 2.252], [-1.573, 0.908, 2.252], [0.0, 3.632, 2.252], [1.573, 6.356, 2.252], [-4.718, 2.724, 2.919], [-3.145, 5.448, 2.919], [-1.573, 2.724, 2.919], [0.0, 5.448, 2.919], [0.0, 0.0, 2.919], [1.573, 2.724, 2.919], [3.145, 5.448, 2.919], [-4.718, 2.726, 4.795], [-3.142, 5.453, 4.793], [-1.575, 2.722, 4.792], [0.005, 5.446, 4.795], [0.003, -0.003, 4.791], [1.575, 2.722, 4.792], [3.148, 5.448, 4.794], [-6.295, 3.631, 5.402], [3.144, 3.63, 5.397], [-3.145, 3.636, 5.396], [-1.569, 6.356, 5.397], [-1.566, 0.905, 5.398], [-0.001, 3.624, 5.392], [1.576, 6.357, 5.396], [1.579, 6.361, 7.329], [-1.581, 6.366, 7.329], [-3.142, 3.64, 7.332], [0.007, 3.626, 7.321], [3.144, 3.628, 7.336], [-6.297, 3.63, 7.34], [-1.568, 0.903, 7.334], [-0.003, 5.447, 8.002], [-4.716, 2.731, 8.035], [3.148, 5.447, 8.037], [-3.145, 5.453, 8.044], [-1.567, 2.722, 8.032], [1.572, 2.72, 8.053], [-0.003, 0.001, 8.068], [-0.029, 5.451, 9.827], [-4.698, 2.739, 9.874], [3.158, 5.434, 9.88], [-3.133, 5.476, 9.894], [-1.543, 2.735, 9.871], [1.554, 2.695, 9.898], [-0.016, -0.003, 9.934], [-0.003, 3.649, 10.586], [1.558, 6.351, 10.542], [-1.558, 6.352, 10.591], [-6.285, 3.614, 10.625], [-1.58, 0.919, 10.614], [-3.114, 3.641, 10.574], [3.128, 3.624, 10.587], [0.15, 7.255, 12.098], [1.475, 4.564, 12.033], [-1.682, 4.601, 12.218], [-4.68, 4.573, 12.143], [4.516, 4.493, 12.358], [-3.038, 1.774, 12.1], [-1.587, 2.702, 13.266], [-0.067, 5.496, 13.177], [0.061, 1.777, 12.363], [-1.139, 6.818, 14.383], [1.709, 6.079, 14.217], [-0.378, 3.848, 14.466], [-3.212, 5.747, 14.929], [2.231, 3.272, 14.238], [-6.19, 3.567, 14.574], [4.733, 6.407, 14.669], [-3.35, 3.199, 14.268], [-4.531, 2.137, 16.548], [-7.401, 2.889, 16.936], [-0.069, 5.581, 16.768], [-1.92, 1.087, 18.21], [-2.858, 6.428, 17.71], [-2.14, 3.744, 16.77], [2.784, 4.931, 16.363], [-4.934, 4.815, 16.948], [0.273, 2.905, 17.408], [1.052, 6.738, 18.961], [-1.627, 7.814, 19.816], [-1.048, 4.893, 19.341], [3.586, 5.913, 20.753], [-3.604, 5.839, 20.37], [-3.359, 3.186, 19.361], [2.247, 4.205, 18.792], [-6.064, 4.218, 19.377], [-0.79, 2.49, 20.566]]}, "structure_relaxed_in_r2scan": {"lattice_angstrom": [[6.291, 5.448, 0.0], [-7.864, 2.724, 0.0], [-4.102, 0.874, 36.091]], "species": ["Ti", "Ti", "Ti", "Ti", "Ti", "Ti", "Ti", "Ti", "Ti", "N", "N", "Ti", "Ti", "Ti", "Ti", "Ti", "Ti", "N", "Ti", "N", "N", "N", "Ti", "N", "N", "Ti", "Ti", "Ga", "Ga", "Ga", "N", "N", "N", "Ga", "N", "Ga", "N", "N", "N", "Ga", "Ga", "Al", "Al", "Al", "Al", "Al", "Al", "Al", "N", "N", "N", "N", "N", "N", "N", "Ga", "Ga", "Ga", "Ga", "Ga", "Ga", "Ga", "N", "N", "N", "N", "N", "N", "N", "Al", "Al", "Al", "Al", "Al", "Al", "Al", "N", "N", "N", "N", "N", "N", "N", "Ga", "Ga", "Ga", "Ga", "Ga", "Ga", "Ga", "N", "N", "N", "N", "N", "N", "N", "Al", "Al", "Al", "Al", "Al", "Al", "Al", "N", "N", "N", "N", "N", "N", "N", "Ga", "Ga", "Ga", "Ga", "Ga", "Ga", "Ga", "N", "N", "N", "N", "N", "N", "N", "Al", "Al", "Al", "Al", "Al", "Al", "Al", "N", "N", "N", "N", "N", "N", "N", "Ti", "Ti", "Ti", "Ti", "Ti", "Ti", "N", "N", "Ti", "Ti", "Ti", "Ti", "Ti", "Ti", "Ti", "Ti", "Ti", "Ti", "Ti", "Ti", "Ti", "Ti", "Ti", "Ti", "Ti", "Ti", "Ti", "Ti", "Ti", "Ti", "Ti", "Ti", "Ti", "Ti", "Ti"], "cartesian_positions_angstrom": [[-2.438, 6.52, -15.028], [-0.951, 1.255, -14.852], [-1.576, 4.163, -14.177], [1.126, 3.035, -14.018], [3.114, 5.102, -14.237], [-3.797, 2.385, -13.702], [0.594, 5.667, -13.118], [-3.9, 5.341, -12.885], [-6.391, 3.322, -12.987], [2.249, 4.08, -12.7], [-2.636, 3.626, -12.508], [-1.28, 2.022, -12.397], [-2.14, 7.236, -12.26], [-1.289, 4.587, -11.238], [1.562, 2.958, -11.107], [2.85, 5.451, -11.243], [-3.98, 3.401, -10.919], [-5.902, 3.649, -11.124], [0.394, 6.985, -10.734], [4.703, 5.962, -11.08], [-0.248, 2.873, -10.179], [-1.446, 6.474, -10.112], [0.193, 0.649, -10.196], [2.223, 6.925, -9.898], [2.735, 3.95, -9.825], [-3.401, 5.875, -10.0], [-2.042, 1.989, -9.736], [-3.245, 3.736, -8.091], [1.704, 6.467, -7.998], [2.962, 3.727, -7.87], [-3.16, 5.567, -7.411], [0.107, -0.119, -7.08], [-1.634, 2.722, -7.388], [-1.449, 6.394, -8.02], [0.092, 5.392, -7.455], [-0.008, 3.517, -8.101], [3.139, 5.478, -7.179], [-4.675, 2.767, -7.205], [1.512, 2.678, -7.26], [-6.262, 3.544, -8.004], [-1.433, 0.693, -7.786], [-4.71, 2.738, -5.363], [-3.141, 5.464, -5.442], [-1.591, 2.731, -5.454], [0.021, 5.426, -5.464], [0.03, -0.032, -5.273], [1.55, 2.705, -5.384], [3.137, 5.456, -5.33], [-6.278, 3.636, -4.758], [3.145, 3.62, -4.81], [-3.135, 3.652, -4.817], [-1.557, 6.307, -4.799], [-1.567, 0.918, -4.792], [-0.014, 3.627, -4.832], [1.554, 6.356, -4.796], [-6.291, 3.632, -2.846], [3.145, 3.632, -2.846], [-3.145, 3.632, -2.846], [-1.573, 6.356, -2.846], [-1.573, 0.908, -2.846], [0.0, 3.632, -2.846], [1.573, 6.356, -2.846], [-4.718, 2.724, -2.178], [-3.145, 5.448, -2.178], [-1.573, 2.724, -2.178], [0.0, 5.448, -2.178], [0.0, 0.0, -2.178], [1.573, 2.724, -2.178], [3.145, 5.448, -2.178], [-4.718, 2.724, -0.286], [-3.145, 5.448, -0.286], [-1.573, 2.724, -0.286], [0.0, 5.448, -0.286], [0.0, 0.0, -0.286], [1.573, 2.724, -0.286], [3.145, 5.448, -0.286], [-6.291, 3.632, 0.286], [3.145, 3.632, 0.286], [-3.145, 3.632, 0.286], [-1.573, 6.356, 0.286], [-1.573, 0.908, 0.286], [0.0, 3.632, 0.286], [1.573, 6.356, 0.286], [-6.291, 3.632, 2.252], [3.145, 3.632, 2.252], [-3.145, 3.632, 2.252], [-1.573, 6.356, 2.252], [-1.573, 0.908, 2.252], [0.0, 3.632, 2.252], [1.573, 6.356, 2.252], [-4.718, 2.724, 2.919], [-3.145, 5.448, 2.919], [-1.573, 2.724, 2.919], [0.0, 5.448, 2.919], [0.0, 0.0, 2.919], [1.573, 2.724, 2.919], [3.145, 5.448, 2.919], [-4.725, 2.724, 4.809], [-3.154, 5.448, 4.808], [-1.581, 2.722, 4.808], [-0.007, 5.449, 4.811], [-0.008, -0.0, 4.807], [1.565, 2.722, 4.807], [3.138, 5.447, 4.809], [-6.3, 3.63, 5.394], [3.134, 3.631, 5.393], [-3.152, 3.633, 5.392], [-1.584, 6.358, 5.389], [-1.581, 0.906, 5.394], [-0.008, 3.628, 5.385], [1.567, 6.357, 5.391], [1.563, 6.357, 7.348], [-1.598, 6.364, 7.346], [-3.156, 3.637, 7.35], [-0.015, 3.622, 7.338], [3.124, 3.629, 7.351], [-6.314, 3.627, 7.351], [-1.586, 0.902, 7.353], [-0.02, 5.444, 7.977], [-4.732, 2.73, 8.013], [3.13, 5.444, 8.022], [-3.168, 5.451, 8.019], [-1.588, 2.719, 8.014], [1.553, 2.716, 8.023], [-0.017, -0.0, 8.038], [-0.059, 5.446, 9.842], [-4.728, 2.741, 9.887], [3.134, 5.435, 9.91], [-3.166, 5.477, 9.908], [-1.566, 2.717, 9.898], [1.531, 2.702, 9.908], [-0.047, -0.012, 9.943], [-0.027, 3.644, 10.521], [1.526, 6.348, 10.481], [-1.59, 6.346, 10.506], [-6.323, 3.618, 10.574], [-1.596, 0.908, 10.557], [-3.138, 3.638, 10.529], [3.097, 3.627, 10.542], [0.185, 7.28, 12.084], [1.441, 4.554, 12.029], [-1.812, 4.608, 12.194], [-4.683, 4.566, 12.085], [4.426, 4.448, 12.368], [-3.188, 1.777, 12.055], [-1.563, 2.655, 13.162], [-0.154, 5.514, 13.073], [0.133, 1.812, 12.347], [-1.265, 6.77, 14.334], [1.606, 6.1, 14.186], [-0.444, 3.922, 14.363], [-3.346, 5.494, 14.701], [2.009, 3.125, 14.212], [-6.013, 3.363, 14.506], [5.029, 6.616, 14.812], [-3.285, 3.072, 14.197], [-4.227, 2.087, 16.591], [-7.182, 2.929, 16.901], [0.086, 5.613, 16.622], [-1.785, 1.13, 17.975], [-2.717, 6.49, 17.502], [-2.018, 3.8, 16.749], [3.032, 4.908, 16.072], [-4.855, 4.834, 16.856], [0.436, 2.949, 17.308], [0.97, 6.847, 18.821], [-1.576, 7.84, 19.712], [-0.942, 4.914, 19.202], [3.729, 5.868, 20.611], [-3.465, 5.785, 20.158], [-3.256, 3.109, 19.231], [2.447, 4.338, 18.587], [-5.929, 4.218, 19.234], [-0.667, 2.463, 20.415]]}}], "notes_on_the_results": {"notes": ["in cell 3 one or more of the contact's atoms have at least four N neighbours, as in their nitride, which the mixed layer's thickness can miss; the barrier is that of this reacted interface", "in cells 1, 2 and 3 the two interfaces together hold much more N than the semiconductor's formula gives, as the search could add and remove atoms; a real contact with less N to draw on could have another barrier", "at electron barriers under 0.21 eV the Fermi level is inside r²SCAN's own conduction band, whose electrons may hold the barrier up", "in 2 of its 3 cells the two crystals have mixed, so the interface isn't abrupt: the barrier there is that of the mixed layer found, and not of the contact's own crystal and face, and the interface energy includes the heat of that reaction, as far as this thin cell and short search let it go", "the search could add or remove atoms at the chemical potentials given, as if from a reservoir, and the interface energy includes what that gained; had the two crystals been their only source, with pure elements left over or the alloy's proportions shifted, the same cells would give −1.51 J/m², or less if those elements reacted in turn", "in cell 3 the thin contact has sheared, changed its structure or lost its order, as most atoms in its middle have left its crystal's sites, and the interface energy includes what that gained"]}, "run_times": ["structure search with the learned potential PET-MAD, 3 runs (171 to 174 atoms): 593 to 836 s each on 16 vCPUs (AMD EPYC, Intel Xeon).", "r²SCAN relaxation in our DFT code, 3 runs (171 to 174 atoms): 400 to 524 s each on 16 vCPUs (AMD EPYC, Intel Xeon).", "r²SCAN single point in our DFT code (171 atoms): 724 s on 16 vCPUs (AMD EPYC).", "r²SCAN single point in our DFT code, 2 runs (171 to 174 atoms): 152 to 175 s each on 16 vCPUs (AMD EPYC, Intel Xeon)."]}